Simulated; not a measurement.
{"material": "RuGa on Si(110)", "family": "metallic compounds on silicon and germanium", "design": {"semiconductor": "Si", "face": "(110)", "contact": "RuGa"}, "name": "RuGa on Si(110)", "semiconductor": "Si", "semiconductor_face": "(110)", "contact": "RuGa", "contact_structure": "relaxed from COD 1523920", "contact_space_group": "Pm-3m", "spin": "none, so any magnetic order is left out", "terminating_element": null, "segregated_element": null, "method": "Periodic cells of alternating semiconductor and contact, each with two interfaces and its own orientation of the contact, which takes the strain. The learned potential PET-MAD chose each cell's endings and arrangement. Our DFT code then relaxed all but the semiconductor's middle in r²SCAN (PAW, 480 eV). A barrier joins r²SCAN's Fermi level to the bulk's HSE06 band edges through the electrostatic potential in that middle, with spin–orbit coupling in the valence edge. It and the interface energy are means of the cell's two interfaces. The interface energy is against the bulk semiconductor and the strained contact, whose strain energy is the learned potential's, at the chemical potentials given, which are in the middle of any range that is left free, and against the pure element for any added atoms. That with no reservoir has each cell at the potentials that favour it least, of those that the two crystals allow. A relaxation has settled once its forces are under 0.12 eV/Å and the next step promises under 0.03 eV, or once they are under 0.35 eV/Å and two steps have gained under 0.03 eV.", "check_against_measurements": {"summary": "This method failed its comparison with measurements on such contacts. Against published barriers of 12 compound contacts on Si and Ge, half of them sputtered nitrides and most with one reading, it was 0.30 eV off (root mean square). The difference between two contacts was 0.36 eV off, which is worse than the 0.26 eV of predicting none, and had the right sign in only 7 of 18 pairs that differ by 0.2 eV or more. Three of the nitrides, including the worst miss, had an amorphous layer at the interface, which the calculation lacks, but it fails without them too. SiGe and interface energies are unchecked. So these values are this method's, and aren't known to be a real contact's.", "properties": {}}, "notes": ["every interface is clean and at 0 K; the search lets the outer 3 to 4 Å of each crystal mix, which for a reactive metal can take up most or all of the contact, as that may be only 11 Å thick", "the search is short and can miss the lowest arrangement, and the barriers have no image lowering or band bending", "the k-mesh is shifted to leave out the zone's centre, so states at a band's very edge aren't sampled; a negative barrier means that the Fermi level lies in the band, and its size is rough", "VASP supplied the band edges' small steps from the k-mesh to the true extrema, and the spin–orbit shift"], "caution": "Some of these results are doubtful; see the notes after them.", "electron_barrier_eV": 0.66, "hole_barrier_eV": 0.46, "hse06_band_gap_eV": 1.12, "interface_energy_J_per_m2": -0.22, "interface_energy_with_no_reservoir_J_per_m2": 0.1, "values_are": "means over the cells", "cells_without_a_result": 0, "barrier_standard_error_eV": 0.08, "barrier_standard_error_is": "from the 0.14 eV by which such a contact's cells usually scatter", "chemical_potentials_against_the_elements_eV": {"Si": 0.0, "Ru": -0.32, "Ga": -0.32}, "cells": [{"contact_face": "(100)", "contact_strains_percent": [4.7, -1.2], "area_angstrom2": 83.7, "formula": "Ga36Ru48Si105", "electron_barrier_eV": 0.75, "hole_barrier_eV": 0.37, "interface_energy_J_per_m2": -0.42, "rough_electron_barriers_at_the_semiconductors_upper_and_lower_faces_from_the_field_in_its_middle_eV": [0.82, 0.68], "depth_of_the_deepest_atom_whose_bonding_differs_from_the_bulks_angstrom": 3.7, "k_mesh": [4, 4, 1], "largest_force_eV_per_angstrom": 0.075, "relaxation_settled": true, "thickest_mixed_layer_angstrom": 2.1, "contact_atoms": 84, "contact_atoms_over_3.6_angstrom_from_the_semiconductors": 45, "structure_from_the_learned_potential": {"lattice_angstrom": [[7.693, 5.44, 0.0], [-7.693, 5.44, 0.0], [0.695, -4.513, 38.106]], "species": ["Ru", "Ru", "Ru", "Ru", "Ru", "Ru", "Ru", "Ru", "Ru", "Ga", "Ga", "Ga", "Ga", "Ga", "Ga", "Ga", "Ga", "Ga", "Ru", "Ru", "Ru", "Ru", "Ru", "Ru", "Ru", "Ru", "Ru", "Si", "Si", "Si", "Si", "Si", "Si", "Si", "Si", "Si", "Ru", "Si", "Si", "Si", "Si", "Si", "Si", "Si", "Si", "Si", "Si", "Si", "Si", "Si", "Si", "Si", "Si", "Si", "Si", "Si", "Si", "Si", "Si", "Si", "Si", "Si", "Si", "Si", "Si", "Si", "Si", "Si", "Si", "Si", "Si", "Si", "Si", "Si", "Si", "Si", "Si", "Si", "Si", "Si", "Si", "Si", "Si", "Si", "Si", "Si", "Si", "Si", "Si", "Si", "Si", "Si", "Si", "Si", "Si", "Si", "Si", "Si", "Si", "Si", "Si", "Si", "Si", "Si", "Si", "Si", "Si", "Si", "Si", "Si", "Si", "Si", "Si", "Si", "Si", "Si", "Si", "Si", "Si", "Si", "Si", "Si", "Ru", "Si", "Ru", "Si", "Si", "Si", "Si", "Si", "Si", "Si", "Si", "Si", "Si", "Ru", "Ru", "Ru", "Ru", "Ru", "Ru", "Ru", "Ru", "Ru", "Ga", "Ga", "Ga", "Ga", "Ga", "Ga", "Ga", "Ga", "Ga", "Ru", "Ru", "Ru", "Ru", "Ru", "Ru", "Ru", "Ru", "Ru", "Ga", "Ga", "Ga", "Ga", "Ga", "Ga", "Ga", "Ga", "Ga", "Ru", "Ru", "Ru", "Ru", "Ru", "Ru", "Ru", "Ru", "Ru", "Ga", "Ga", "Ga", "Ga", "Ga", "Ga", "Ga", "Ga", "Ga"], "cartesian_positions_angstrom": [[0.696, 3.11, -16.202], [2.408, 5.53, -16.169], [-1.877, 4.928, -16.167], [-4.421, 6.736, -16.162], [6.683, 6.126, -16.157], [-0.156, 7.352, -16.134], [4.109, 7.947, -16.139], [1.555, 9.757, -16.131], [4.981, 3.713, -16.121], [0.252, 5.244, -14.788], [1.127, 0.986, -14.778], [-1.462, 2.809, -14.769], [2.84, 3.414, -14.767], [4.549, 5.837, -14.751], [-3.997, 4.623, -14.736], [-2.278, 7.029, -14.736], [1.984, 7.661, -14.729], [-0.579, 9.454, -14.711], [0.653, 3.119, -13.266], [2.375, 5.551, -13.151], [-4.381, 6.74, -13.106], [6.653, 6.122, -13.082], [-1.864, 4.909, -13.063], [-0.132, 7.383, -13.004], [-6.111, 4.356, -12.994], [4.125, 7.935, -12.998], [4.967, 3.709, -12.992], [1.139, 1.131, -12.001], [0.281, 5.141, -11.971], [4.464, 5.767, -11.914], [2.716, 3.427, -11.92], [-2.249, 7.066, -11.876], [-3.964, 4.61, -11.851], [1.997, 7.667, -11.837], [-1.376, 2.756, -11.808], [-0.541, 9.543, -11.8], [0.848, 3.084, -10.458], [-1.936, 6.638, -9.585], [-3.858, 5.298, -9.583], [-0.159, 10.614, -9.6], [4.021, 5.759, -9.598], [-1.647, 1.594, -9.585], [1.997, 6.94, -9.566], [0.144, 5.473, -9.556], [-5.885, 6.492, -9.573], [3.902, 4.117, -7.839], [1.936, 2.754, -7.845], [-1.954, 8.093, -7.722], [0.056, 4.122, -7.647], [-3.835, 4.038, -7.632], [1.919, 8.189, -7.62], [-1.85, 2.78, -7.603], [-0.054, 9.438, -7.61], [1.951, 6.785, -5.75], [-1.942, 6.791, -5.764], [-1.922, 1.349, -5.753], [1.922, 1.395, -5.832], [-3.862, 5.45, -5.761], [-0.001, 0.01, -5.766], [0.016, 5.477, -5.73], [3.859, 5.401, -5.816], [-3.846, 4.08, -3.846], [0.0, 9.519, -3.846], [0.0, 4.08, -3.846], [3.846, 4.08, -3.846], [-1.923, 8.159, -3.846], [1.923, 2.72, -3.846], [1.923, 8.159, -3.846], [-1.923, 2.72, -3.846], [-1.923, 6.8, -1.923], [1.923, 1.36, -1.923], [1.923, 6.8, -1.923], [-1.923, 1.36, -1.923], [-7.693, 5.44, -1.923], [3.846, 5.44, -1.923], [-3.846, 5.44, -1.923], [0.0, 5.44, -1.923], [0.0, 9.519, 0.0], [3.846, 4.08, 0.0], [-3.846, 4.08, 0.0], [0.0, 4.08, 0.0], [1.923, 2.72, 0.0], [-1.923, 2.72, 0.0], [-1.923, 8.159, 0.0], [1.923, 8.159, 0.0], [1.923, 1.36, 1.923], [-1.923, 1.36, 1.923], [-1.923, 6.8, 1.923], [1.923, 6.8, 1.923], [3.846, 5.44, 1.923], [0.0, 5.44, 1.923], [-7.693, 5.44, 1.923], [-3.846, 5.44, 1.923], [3.846, 4.08, 3.846], [0.0, 4.08, 3.846], [0.0, 9.519, 3.846], [-3.846, 4.08, 3.846], [-1.923, 2.72, 3.846], [1.923, 8.159, 3.846], [1.923, 2.72, 3.846], [-1.923, 8.159, 3.846], [-1.915, 1.361, 5.801], [1.899, 6.778, 5.746], [1.906, 1.351, 5.768], [-1.909, 6.827, 5.792], [-0.015, 5.418, 5.769], [-3.839, 5.487, 5.717], [3.849, 5.452, 5.757], [-0.013, -0.027, 5.827], [-3.881, 4.013, 7.541], [1.837, 8.223, 7.588], [0.008, 4.011, 7.663], [-1.888, 8.199, 7.727], [3.879, 4.092, 7.674], [-0.004, 9.657, 7.901], [1.953, 2.709, 7.688], [-1.952, 2.707, 7.751], [-3.869, 5.274, 9.478], [-1.977, 6.634, 9.483], [0.011, 5.429, 9.494], [3.819, 5.627, 9.456], [1.869, 6.879, 9.481], [-3.111, 2.517, 9.835], [-5.687, 6.792, 9.624], [0.227, 10.491, 10.162], [6.138, 6.312, 10.137], [-1.646, 2.741, 11.757], [-4.082, 4.331, 11.722], [2.612, 2.929, 11.684], [-2.364, 6.795, 11.8], [4.25, 5.394, 11.748], [-0.766, 9.027, 11.694], [0.086, 4.93, 11.786], [-6.598, 6.296, 11.897], [1.792, 7.377, 11.759], [-4.506, 6.422, 13.04], [6.472, 5.873, 12.691], [0.492, 2.856, 12.99], [3.938, 7.637, 12.858], [-2.899, 8.84, 12.924], [-2.023, 4.695, 13.042], [1.43, 9.499, 12.854], [2.215, 5.188, 12.935], [-0.273, 7.058, 13.012], [-1.61, 2.51, 14.588], [2.679, 3.13, 14.634], [-4.169, 4.31, 14.616], [0.971, 0.704, 14.617], [4.393, 5.551, 14.564], [-2.432, 6.764, 14.688], [-0.741, 9.189, 14.564], [0.116, 4.951, 14.678], [1.846, 7.359, 14.595], [-4.587, 6.447, 16.05], [6.521, 5.845, 15.947], [0.535, 2.817, 16.03], [3.969, 7.651, 15.99], [4.82, 3.449, 16.013], [-2.029, 4.629, 16.056], [1.385, 9.472, 15.977], [2.265, 5.246, 16.023], [-0.298, 7.07, 16.049], [1.836, 7.361, 17.518], [-4.166, 4.327, 17.518], [-2.446, 6.759, 17.529], [4.394, 5.55, 17.515], [-1.595, 2.514, 17.518], [0.118, 4.943, 17.528], [-0.745, 9.184, 17.511], [0.958, 0.706, 17.513], [2.677, 3.13, 17.519], [3.964, 7.663, 18.978], [-2.021, 4.641, 19.005], [-0.312, 7.06, 18.994], [6.523, 5.849, 18.964], [0.54, 2.83, 18.995], [2.252, 5.244, 18.991], [1.393, 9.477, 18.96], [-4.589, 6.452, 18.987], [4.811, 3.431, 18.989], [1.829, 7.357, 20.445], [-4.156, 4.338, 20.449], [-2.452, 6.755, 20.457], [4.383, 5.546, 20.451], [-1.592, 2.528, 20.454], [0.116, 4.943, 20.461], [-0.75, 9.175, 20.447], [0.962, 0.717, 20.444], [2.674, 3.13, 20.456]]}, "structure_relaxed_in_r2scan": {"lattice_angstrom": [[7.693, 5.44, 0.0], [-7.693, 5.44, 0.0], [0.707, -4.516, 38.06]], "species": ["Ru", "Ru", "Ru", "Ru", "Ru", "Ru", "Ru", "Ru", "Ru", "Ga", "Ga", "Ga", "Ga", "Ga", "Ga", "Ga", "Ga", "Ga", "Ru", "Ru", "Ru", "Ru", "Ru", "Ru", "Ru", "Ru", "Ru", "Si", "Si", "Si", "Si", "Si", "Si", "Si", "Si", "Si", "Ru", "Si", "Si", "Si", "Si", "Si", "Si", "Si", "Si", "Si", "Si", "Si", "Si", "Si", "Si", "Si", "Si", "Si", "Si", "Si", "Si", "Si", "Si", "Si", "Si", "Si", "Si", "Si", "Si", "Si", "Si", "Si", "Si", "Si", "Si", "Si", "Si", "Si", "Si", "Si", "Si", "Si", "Si", "Si", "Si", "Si", "Si", "Si", "Si", "Si", "Si", "Si", "Si", "Si", "Si", "Si", "Si", "Si", "Si", "Si", "Si", "Si", "Si", "Si", "Si", "Si", "Si", "Si", "Si", "Si", "Si", "Si", "Si", "Si", "Si", "Si", "Si", "Si", "Si", "Si", "Si", "Si", "Si", "Si", "Si", "Si", "Ru", "Si", "Ru", "Si", "Si", "Si", "Si", "Si", "Si", "Si", "Si", "Si", "Si", "Ru", "Ru", "Ru", "Ru", "Ru", "Ru", "Ru", "Ru", "Ru", "Ga", "Ga", "Ga", "Ga", "Ga", "Ga", "Ga", "Ga", "Ga", "Ru", "Ru", "Ru", "Ru", "Ru", "Ru", "Ru", "Ru", "Ru", "Ga", "Ga", "Ga", "Ga", "Ga", "Ga", "Ga", "Ga", "Ga", "Ru", "Ru", "Ru", "Ru", "Ru", "Ru", "Ru", "Ru", "Ru", "Ga", "Ga", "Ga", "Ga", "Ga", "Ga", "Ga", "Ga", "Ga"], "cartesian_positions_angstrom": [[0.7, 3.111, -16.192], [2.41, 5.529, -16.176], [-1.889, 4.926, -16.157], [-4.424, 6.739, -16.165], [6.672, 6.129, -16.157], [-0.153, 7.352, -16.138], [4.103, 7.948, -16.134], [1.548, 9.759, -16.134], [4.979, 3.712, -16.12], [0.236, 5.25, -14.759], [1.123, 0.985, -14.758], [-1.471, 2.808, -14.735], [2.837, 3.41, -14.736], [4.535, 5.829, -14.72], [-4.01, 4.614, -14.703], [-2.268, 7.024, -14.708], [1.979, 7.667, -14.7], [-0.578, 9.445, -14.682], [0.623, 3.124, -13.249], [2.342, 5.538, -13.164], [-4.368, 6.721, -13.131], [6.638, 6.109, -13.098], [-1.872, 4.874, -13.049], [-0.128, 7.377, -13.019], [-6.12, 4.36, -13.005], [4.11, 7.908, -13.01], [4.969, 3.688, -13.007], [1.138, 1.124, -12.027], [0.256, 5.129, -11.948], [4.432, 5.735, -11.909], [2.738, 3.415, -11.946], [-2.233, 7.051, -11.879], [-3.974, 4.577, -11.837], [1.984, 7.68, -11.827], [-1.396, 2.722, -11.8], [-0.545, 9.532, -11.784], [0.916, 3.021, -10.464], [-1.941, 6.627, -9.59], [-3.869, 5.276, -9.578], [-0.178, 10.564, -9.607], [4.028, 5.787, -9.589], [-1.631, 1.601, -9.58], [1.987, 6.947, -9.57], [0.148, 5.455, -9.561], [-5.901, 6.461, -9.558], [3.913, 4.125, -7.846], [1.947, 2.768, -7.86], [-1.954, 8.084, -7.717], [0.048, 4.133, -7.632], [-3.843, 4.024, -7.624], [1.912, 8.181, -7.614], [-1.848, 2.783, -7.6], [-0.06, 9.43, -7.595], [1.952, 6.784, -5.744], [-1.948, 6.788, -5.76], [-1.923, 1.348, -5.749], [1.923, 1.395, -5.84], [-3.861, 5.445, -5.762], [-0.001, 0.012, -5.763], [0.018, 5.482, -5.723], [3.86, 5.401, -5.818], [-3.846, 4.08, -3.846], [0.0, 9.519, -3.846], [0.0, 4.08, -3.846], [3.846, 4.08, -3.846], [-1.923, 8.159, -3.846], [1.923, 2.72, -3.846], [1.923, 8.159, -3.846], [-1.923, 2.72, -3.846], [-1.923, 6.8, -1.923], [1.923, 1.36, -1.923], [1.923, 6.8, -1.923], [-1.923, 1.36, -1.923], [-7.693, 5.44, -1.923], [3.846, 5.44, -1.923], [-3.846, 5.44, -1.923], [0.0, 5.44, -1.923], [0.0, 9.519, 0.0], [3.846, 4.08, 0.0], [-3.846, 4.08, 0.0], [0.0, 4.08, 0.0], [1.923, 2.72, 0.0], [-1.923, 2.72, 0.0], [-1.923, 8.159, 0.0], [1.923, 8.159, 0.0], [1.923, 1.36, 1.923], [-1.923, 1.36, 1.923], [-1.923, 6.8, 1.923], [1.923, 6.8, 1.923], [3.846, 5.44, 1.923], [0.0, 5.44, 1.923], [-7.693, 5.44, 1.923], [-3.846, 5.44, 1.923], [3.846, 4.08, 3.846], [0.0, 4.08, 3.846], [0.0, 9.519, 3.846], [-3.846, 4.08, 3.846], [-1.923, 2.72, 3.846], [1.923, 8.159, 3.846], [1.923, 2.72, 3.846], [-1.923, 8.159, 3.846], [-1.916, 1.353, 5.8], [1.889, 6.775, 5.74], [1.904, 1.355, 5.767], [-1.916, 6.835, 5.794], [-0.025, 5.43, 5.756], [-3.841, 5.49, 5.722], [3.843, 5.457, 5.754], [-0.01, -0.036, 5.843], [-3.898, 4.015, 7.559], [1.832, 8.218, 7.589], [-0.002, 4.028, 7.651], [-1.892, 8.212, 7.727], [3.878, 4.102, 7.676], [-0.015, 9.659, 7.929], [1.943, 2.733, 7.678], [-1.945, 2.725, 7.718], [-3.924, 5.294, 9.481], [-2.011, 6.65, 9.482], [-0.025, 5.432, 9.488], [3.844, 5.646, 9.456], [1.86, 6.858, 9.484], [-3.029, 2.5, 9.828], [-5.667, 6.908, 9.649], [0.293, 10.461, 10.2], [6.185, 6.273, 10.158], [-1.621, 2.738, 11.764], [-4.089, 4.366, 11.702], [2.63, 2.933, 11.678], [-2.357, 6.807, 11.795], [4.262, 5.391, 11.751], [-0.78, 8.991, 11.682], [0.081, 4.922, 11.771], [-6.569, 6.317, 11.928], [1.805, 7.373, 11.76], [-4.483, 6.412, 13.062], [6.472, 5.876, 12.686], [0.486, 2.864, 13.001], [3.961, 7.655, 12.847], [-2.893, 8.842, 12.938], [-2.021, 4.698, 13.018], [1.435, 9.497, 12.845], [2.224, 5.175, 12.916], [-0.255, 7.057, 13.018], [-1.6, 2.511, 14.569], [2.68, 3.13, 14.605], [-4.168, 4.305, 14.591], [0.984, 0.71, 14.609], [4.391, 5.549, 14.538], [-2.416, 6.763, 14.662], [-0.74, 9.181, 14.537], [0.113, 4.95, 14.648], [1.857, 7.355, 14.565], [-4.585, 6.452, 16.049], [6.521, 5.84, 15.931], [0.542, 2.819, 16.024], [3.976, 7.648, 15.977], [4.822, 3.444, 16.005], [-2.03, 4.625, 16.044], [1.388, 9.463, 15.966], [2.266, 5.249, 16.004], [-0.29, 7.066, 16.044], [1.845, 7.36, 17.499], [-4.16, 4.324, 17.496], [-2.439, 6.755, 17.512], [4.396, 5.547, 17.493], [-1.592, 2.513, 17.498], [0.123, 4.94, 17.509], [-0.742, 9.185, 17.49], [0.96, 0.7, 17.49], [2.682, 3.134, 17.501], [3.97, 7.661, 18.961], [-2.012, 4.634, 18.979], [-0.304, 7.063, 18.965], [6.527, 5.846, 18.946], [0.548, 2.822, 18.964], [2.26, 5.244, 18.963], [1.396, 9.477, 18.938], [-4.588, 6.445, 18.958], [4.817, 3.429, 18.965], [1.833, 7.358, 20.418], [-4.148, 4.335, 20.418], [-2.446, 6.751, 20.424], [4.388, 5.543, 20.423], [-1.581, 2.524, 20.427], [0.124, 4.942, 20.427], [-0.742, 9.172, 20.42], [0.963, 0.714, 20.417], [2.682, 3.128, 20.422]]}}, {"contact_face": "(100)", "contact_strains_percent": [4.7, -1.2], "area_angstrom2": 83.7, "formula": "Ga36Ru45Si116", "electron_barrier_eV": 0.7, "hole_barrier_eV": 0.41, "interface_energy_J_per_m2": -0.16, "k_mesh": [4, 2, 1], "largest_force_eV_per_angstrom": 0.055, "relaxation_settled": true, "thickest_mixed_layer_angstrom": 0.6, "contact_atoms": 81, "contact_atoms_over_3.6_angstrom_from_the_semiconductors": 45, "structure_from_the_learned_potential": {"lattice_angstrom": [[3.846, 5.44, 0.0], [-11.539, 5.44, 0.0], [-1.675, 0.003, 40.41]], "species": ["Ru", "Ru", "Ru", "Ru", "Ru", "Ru", "Ru", "Ru", "Ru", "Ga", "Ga", "Ga", "Ga", "Ga", "Ga", "Ga", "Ga", "Ga", "Ru", "Ru", "Ru", "Ru", "Ru", "Ru", "Ru", "Ru", "Ru", "Si", "Si", "Si", "Si", "Si", "Si", "Si", "Si", "Si", "Si", "Si", "Si", "Si", "Si", "Si", "Si", "Si", "Si", "Si", "Si", "Si", "Si", "Si", "Si", "Si", "Si", "Si", "Si", "Si", "Si", "Si", "Si", "Si", "Si", "Si", "Si", "Si", "Si", "Si", "Si", "Si", "Si", "Si", "Si", "Si", "Si", "Si", "Si", "Si", "Si", "Si", "Si", "Si", "Si", "Si", "Si", "Si", "Si", "Si", "Si", "Si", "Si", "Si", "Si", "Si", "Si", "Si", "Si", "Si", "Si", "Si", "Si", "Si", "Si", "Si", "Si", "Si", "Si", "Si", "Si", "Si", "Si", "Si", "Si", "Si", "Si", "Si", "Si", "Si", "Si", "Si", "Si", "Si", "Si", "Si", "Si", "Si", "Si", "Si", "Si", "Si", "Si", "Si", "Si", "Si", "Si", "Si", "Si", "Si", "Ru", "Si", "Si", "Si", "Si", "Si", "Si", "Si", "Ru", "Ru", "Ru", "Ru", "Ru", "Ru", "Ru", "Ru", "Ga", "Ga", "Ga", "Ga", "Ga", "Ga", "Ga", "Ga", "Ga", "Ru", "Ru", "Ru", "Ru", "Ru", "Ru", "Ru", "Ru", "Ru", "Ga", "Ga", "Ga", "Ga", "Ga", "Ga", "Ga", "Ga", "Ga", "Ru", "Ru", "Ru", "Ru", "Ru", "Ru", "Ru", "Ru", "Ru", "Ga", "Ga", "Ga", "Ga", "Ga", "Ga", "Ga", "Ga", "Ga"], "cartesian_positions_angstrom": [[-9.076, 8.544, -18.218], [-0.523, 3.696, -18.208], [-3.532, 4.293, -18.178], [-6.073, 7.943, -18.192], [-0.115, 6.712, -18.169], [-9.485, 5.529, -18.182], [-0.951, 0.68, -18.171], [-3.101, 7.319, -18.123], [-6.506, 4.918, -18.132], [-2.217, 2.464, -16.811], [-7.38, 9.773, -16.82], [-1.825, 5.488, -16.778], [1.186, 4.912, -16.789], [0.756, 1.893, -16.791], [-7.777, 6.754, -16.781], [-5.269, 3.094, -16.742], [-4.34, 9.149, -16.746], [-4.807, 6.122, -16.725], [-3.496, 4.137, -15.157], [-9.104, 8.628, -15.154], [-6.107, 8.107, -15.161], [-0.5, 3.622, -15.148], [-9.521, 5.56, -15.123], [-0.082, 6.686, -15.114], [-3.175, 7.272, -14.986], [-6.42, 4.965, -14.98], [-0.955, 0.684, -14.974], [-1.672, 5.408, -14.034], [-7.961, 6.848, -14.019], [-4.378, 9.31, -13.902], [-5.23, 2.93, -13.896], [0.861, 1.89, -13.873], [-7.398, 9.826, -13.871], [1.075, 4.918, -13.868], [-2.203, 2.42, -13.866], [-3.931, 5.44, -13.304], [-5.746, 6.826, -13.27], [-9.739, 7.994, -11.664], [0.15, 4.258, -11.664], [-1.883, 2.959, -11.573], [-7.716, 9.307, -11.572], [-7.774, 3.923, -11.537], [-5.664, 2.897, -11.531], [-3.798, 4.279, -11.28], [-5.8, 7.995, -11.259], [-1.86, 1.448, -9.717], [3.797, 5.374, -9.715], [-9.683, 6.735, -9.677], [0.086, 5.519, -9.676], [-7.764, 5.382, -9.659], [-1.833, 6.872, -9.658], [-3.777, 5.572, -9.412], [-5.82, 6.682, -9.406], [1.901, 2.687, -7.742], [0.036, 4.123, -7.743], [-1.868, 2.736, -7.722], [-7.736, 9.515, -7.725], [-5.728, 2.765, -7.708], [-7.721, 4.044, -7.711], [-3.784, 4.094, -7.617], [-5.82, 8.156, -7.611], [-5.782, 6.78, -5.729], [-1.902, 6.819, -5.785], [-9.626, 6.794, -5.787], [-1.905, 1.374, -5.787], [-7.707, 5.424, -5.783], [-3.827, 5.464, -5.73], [-11.549, 5.431, -5.785], [0.018, 5.45, -5.785], [-7.693, 4.08, -3.846], [-3.846, 4.08, -3.846], [-7.693, 9.519, -3.846], [0.0, 4.08, -3.846], [-5.77, 8.159, -3.846], [-5.77, 2.72, -3.846], [-9.616, 8.159, -3.846], [-1.923, 2.72, -3.846], [-5.77, 6.8, -1.923], [-1.923, 6.8, -1.923], [-9.616, 6.8, -1.923], [-1.923, 1.36, -1.923], [-7.693, 5.44, -1.923], [-3.846, 5.44, -1.923], [-11.539, 5.44, -1.923], [0.0, 5.44, -1.923], [-7.693, 4.08, 0.0], [-3.846, 4.08, 0.0], [-7.693, 9.519, 0.0], [0.0, 4.08, 0.0], [-5.77, 8.159, 0.0], [-5.77, 2.72, 0.0], [-9.616, 8.159, 0.0], [-1.923, 2.72, 0.0], [-5.77, 6.8, 1.923], [-1.923, 6.8, 1.923], [-9.616, 6.8, 1.923], [-1.923, 1.36, 1.923], [-7.693, 5.44, 1.923], [-3.846, 5.44, 1.923], [-11.539, 5.44, 1.923], [0.0, 5.44, 1.923], [-7.693, 4.08, 3.846], [-3.846, 4.08, 3.846], [-7.693, 9.519, 3.846], [0.0, 4.08, 3.846], [-5.77, 8.159, 3.846], [-5.77, 2.72, 3.846], [-9.616, 8.159, 3.846], [-1.923, 2.72, 3.846], [-5.774, 6.727, 5.703], [-1.906, 6.803, 5.762], [-9.646, 6.819, 5.788], [-1.919, 1.389, 5.811], [-7.738, 5.426, 5.786], [-3.816, 5.42, 5.791], [-11.555, 5.452, 5.735], [0.012, 5.444, 5.8], [-7.701, 9.435, 7.563], [-5.762, 2.79, 7.627], [-5.804, 8.072, 7.584], [-7.747, 4.011, 7.68], [1.874, 2.755, 7.724], [-3.792, 4.075, 7.751], [-1.869, 2.722, 7.791], [-0.014, 4.174, 7.81], [-5.886, 6.582, 9.38], [-7.662, 10.793, 9.414], [-9.583, 6.718, 9.551], [-1.989, 7.037, 9.602], [-3.801, 5.528, 9.615], [-7.801, 5.196, 9.714], [-1.802, 1.348, 9.747], [-0.071, 5.619, 9.749], [-5.751, 7.858, 11.266], [-6.81, 9.915, 11.389], [-2.704, 8.113, 11.661], [-8.238, 4.297, 11.908], [-9.387, 6.859, 11.936], [-1.023, 1.963, 11.972], [-0.496, 4.892, 11.985], [-3.578, 5.319, 11.998], [2.391, 4.502, 12.139], [-3.957, 2.422, 12.185], [-6.809, 6.011, 12.459], [-7.679, 8.184, 13.004], [0.768, 3.175, 13.141], [-5.322, 4.141, 13.196], [-2.231, 3.67, 13.188], [-4.765, 7.08, 13.227], [-11.155, 5.756, 13.234], [-1.814, 6.558, 13.253], [1.181, 6.152, 13.317], [-5.958, 9.179, 14.753], [-3.126, 8.492, 14.835], [-9.42, 6.771, 14.85], [2.534, 4.342, 14.881], [-0.504, 4.886, 14.914], [-3.52, 5.469, 14.927], [-0.924, 1.924, 14.916], [-3.968, 2.482, 14.929], [-6.434, 6.109, 14.989], [-7.726, 7.961, 16.187], [-11.126, 5.525, 16.262], [0.809, 3.121, 16.271], [-2.224, 3.69, 16.294], [-5.238, 4.265, 16.301], [-1.791, 6.696, 16.327], [-8.191, 4.918, 16.312], [1.22, 6.119, 16.32], [-4.753, 7.357, 16.328], [2.528, 4.319, 17.772], [-9.442, 6.753, 17.765], [-6.054, 9.144, 17.781], [-0.497, 4.904, 17.797], [-0.9, 1.886, 17.782], [-3.514, 5.503, 17.803], [-3.922, 2.479, 17.812], [-6.473, 6.131, 17.809], [-3.063, 8.528, 17.822], [0.802, 3.106, 19.24], [-11.159, 5.528, 19.244], [-7.749, 7.943, 19.232], [-2.205, 3.699, 19.259], [1.224, 6.121, 19.266], [-5.204, 4.299, 19.272], [-1.785, 6.712, 19.275], [-8.187, 4.916, 19.274], [-4.77, 7.327, 19.295], [2.521, 4.313, 20.714], [-9.452, 6.734, 20.721], [-6.04, 9.149, 20.738], [-0.489, 4.916, 20.722], [-0.91, 1.887, 20.714], [-3.499, 5.51, 20.739], [-3.924, 2.49, 20.729], [-6.482, 6.121, 20.751], [-3.072, 8.536, 20.753]]}, "structure_relaxed_in_r2scan": {"lattice_angstrom": [[3.846, 5.44, 0.0], [-11.539, 5.44, 0.0], [-1.677, 0.003, 40.383]], "species": ["Ru", "Ru", "Ru", "Ru", "Ru", "Ru", "Ru", "Ru", "Ru", "Ga", "Ga", "Ga", "Ga", "Ga", "Ga", "Ga", "Ga", "Ga", "Ru", "Ru", "Ru", "Ru", "Ru", "Ru", "Ru", "Ru", "Ru", "Si", "Si", "Si", "Si", "Si", "Si", "Si", "Si", "Si", "Si", "Si", "Si", "Si", "Si", "Si", "Si", "Si", "Si", "Si", "Si", "Si", "Si", "Si", "Si", "Si", "Si", "Si", "Si", "Si", "Si", "Si", "Si", "Si", "Si", "Si", "Si", "Si", "Si", "Si", "Si", "Si", "Si", "Si", "Si", "Si", "Si", "Si", "Si", "Si", "Si", "Si", "Si", "Si", "Si", "Si", "Si", "Si", "Si", "Si", "Si", "Si", "Si", "Si", "Si", "Si", "Si", "Si", "Si", "Si", "Si", "Si", "Si", "Si", "Si", "Si", "Si", "Si", "Si", "Si", "Si", "Si", "Si", "Si", "Si", "Si", "Si", "Si", "Si", "Si", "Si", "Si", "Si", "Si", "Si", "Si", "Si", "Si", "Si", "Si", "Si", "Si", "Si", "Si", "Si", "Si", "Si", "Si", "Si", "Si", "Ru", "Si", "Si", "Si", "Si", "Si", "Si", "Si", "Ru", "Ru", "Ru", "Ru", "Ru", "Ru", "Ru", "Ru", "Ga", "Ga", "Ga", "Ga", "Ga", "Ga", "Ga", "Ga", "Ga", "Ru", "Ru", "Ru", "Ru", "Ru", "Ru", "Ru", "Ru", "Ru", "Ga", "Ga", "Ga", "Ga", "Ga", "Ga", "Ga", "Ga", "Ga", "Ru", "Ru", "Ru", "Ru", "Ru", "Ru", "Ru", "Ru", "Ru", "Ga", "Ga", "Ga", "Ga", "Ga", "Ga", "Ga", "Ga", "Ga"], "cartesian_positions_angstrom": [[-9.083, 8.533, -18.206], [-0.517, 3.704, -18.2], [-3.544, 4.308, -18.173], [-6.064, 7.926, -18.188], [-0.109, 6.73, -18.153], [-9.494, 5.506, -18.16], [-0.954, 0.681, -18.149], [-3.11, 7.328, -18.113], [-6.508, 4.914, -18.132], [-2.208, 2.475, -16.785], [-7.395, 9.758, -16.791], [-1.82, 5.493, -16.77], [1.191, 4.915, -16.749], [0.746, 1.886, -16.75], [-7.786, 6.747, -16.772], [-5.276, 3.085, -16.726], [-4.336, 9.156, -16.726], [-4.811, 6.121, -16.695], [-3.51, 4.122, -15.159], [-9.119, 8.632, -15.142], [-6.104, 8.11, -15.163], [-0.496, 3.611, -15.14], [-9.554, 5.563, -15.134], [-0.059, 6.674, -15.122], [-3.177, 7.286, -15.021], [-6.43, 4.942, -15.032], [-0.96, 0.682, -14.949], [-1.686, 5.421, -14.094], [-7.948, 6.818, -14.074], [-4.391, 9.318, -13.916], [-5.221, 2.912, -13.908], [0.88, 1.87, -13.817], [-7.419, 9.826, -13.844], [1.048, 4.929, -13.815], [-2.191, 2.415, -13.84], [-3.895, 5.453, -13.293], [-5.764, 6.798, -13.269], [-9.756, 7.981, -11.627], [0.16, 4.257, -11.625], [-1.877, 2.967, -11.56], [-7.729, 9.286, -11.561], [-7.794, 3.907, -11.555], [-5.654, 2.908, -11.551], [-3.79, 4.295, -11.261], [-5.812, 7.967, -11.249], [-1.859, 1.449, -9.713], [3.791, 5.362, -9.713], [-9.688, 6.72, -9.659], [0.085, 5.525, -9.66], [-7.78, 5.358, -9.669], [-1.824, 6.889, -9.67], [-3.769, 5.593, -9.401], [-5.836, 6.658, -9.397], [1.894, 2.679, -7.736], [0.038, 4.128, -7.736], [-1.865, 2.738, -7.726], [-7.744, 9.51, -7.728], [-5.726, 2.773, -7.722], [-7.727, 4.034, -7.722], [-3.779, 4.1, -7.619], [-5.829, 8.148, -7.616], [-5.787, 6.778, -5.732], [-1.899, 6.826, -5.792], [-9.631, 6.792, -5.783], [-1.903, 1.378, -5.788], [-7.711, 5.418, -5.791], [-3.824, 5.466, -5.731], [-11.554, 5.424, -5.786], [0.02, 5.451, -5.781], [-7.693, 4.08, -3.846], [-3.846, 4.08, -3.846], [-7.693, 9.519, -3.846], [0.0, 4.08, -3.846], [-5.77, 8.159, -3.846], [-5.77, 2.72, -3.846], [-9.616, 8.159, -3.846], [-1.923, 2.72, -3.846], [-5.77, 6.8, -1.923], [-1.923, 6.8, -1.923], [-9.616, 6.8, -1.923], [-1.923, 1.36, -1.923], [-7.693, 5.44, -1.923], [-3.846, 5.44, -1.923], [-11.539, 5.44, -1.923], [0.0, 5.44, -1.923], [-7.693, 4.08, 0.0], [-3.846, 4.08, 0.0], [-7.693, 9.519, 0.0], [0.0, 4.08, 0.0], [-5.77, 8.159, 0.0], [-5.77, 2.72, 0.0], [-9.616, 8.159, 0.0], [-1.923, 2.72, 0.0], [-5.77, 6.8, 1.923], [-1.923, 6.8, 1.923], [-9.616, 6.8, 1.923], [-1.923, 1.36, 1.923], [-7.693, 5.44, 1.923], [-3.846, 5.44, 1.923], [-11.539, 5.44, 1.923], [0.0, 5.44, 1.923], [-7.693, 4.08, 3.846], [-3.846, 4.08, 3.846], [-7.693, 9.519, 3.846], [0.0, 4.08, 3.846], [-5.77, 8.159, 3.846], [-5.77, 2.72, 3.846], [-9.616, 8.159, 3.846], [-1.923, 2.72, 3.846], [-5.759, 6.727, 5.704], [-1.893, 6.802, 5.749], [-9.635, 6.831, 5.797], [-1.909, 1.387, 5.809], [-7.728, 5.435, 5.786], [-3.8, 5.418, 5.793], [-11.542, 5.455, 5.738], [0.02, 5.441, 5.799], [-7.673, 9.438, 7.563], [-5.744, 2.797, 7.597], [-5.775, 8.081, 7.573], [-7.722, 4.024, 7.68], [1.893, 2.764, 7.737], [-3.775, 4.073, 7.754], [-1.853, 2.712, 7.788], [-0.005, 4.17, 7.802], [-5.878, 6.595, 9.368], [-7.609, 10.774, 9.432], [-9.541, 6.73, 9.564], [-1.964, 7.028, 9.551], [-3.794, 5.524, 9.622], [-7.772, 5.191, 9.713], [-1.77, 1.327, 9.734], [-0.049, 5.607, 9.735], [-5.737, 7.852, 11.275], [-6.768, 9.931, 11.44], [-2.644, 8.061, 11.593], [-8.152, 4.222, 11.88], [-9.482, 6.972, 11.94], [-1.042, 1.991, 11.948], [-0.525, 4.912, 11.962], [-3.589, 5.304, 11.992], [2.412, 4.496, 12.2], [-3.998, 2.468, 12.238], [-6.858, 6.021, 12.432], [-7.67, 8.172, 13.008], [0.72, 3.226, 13.151], [-5.384, 4.146, 13.171], [-2.24, 3.682, 13.188], [-4.8, 7.048, 13.243], [-11.19, 5.81, 13.25], [-1.859, 6.553, 13.255], [1.144, 6.184, 13.272], [-5.974, 9.202, 14.729], [-3.147, 8.489, 14.803], [-9.428, 6.756, 14.836], [2.505, 4.353, 14.869], [-0.521, 4.912, 14.897], [-3.536, 5.464, 14.907], [-0.945, 1.938, 14.895], [-3.979, 2.497, 14.91], [-6.456, 6.117, 14.969], [-7.742, 7.96, 16.14], [-11.14, 5.514, 16.265], [0.782, 3.128, 16.263], [-2.234, 3.707, 16.279], [-5.26, 4.29, 16.268], [-1.814, 6.716, 16.314], [-8.201, 4.917, 16.321], [1.208, 6.131, 16.297], [-4.77, 7.387, 16.326], [2.511, 4.326, 17.761], [-9.463, 6.763, 17.745], [-6.074, 9.145, 17.77], [-0.506, 4.914, 17.782], [-0.91, 1.889, 17.772], [-3.518, 5.507, 17.784], [-3.93, 2.485, 17.791], [-6.477, 6.141, 17.792], [-3.065, 8.527, 17.814], [0.8, 3.104, 19.23], [-11.168, 5.53, 19.249], [-7.76, 7.943, 19.208], [-2.208, 3.698, 19.244], [1.217, 6.125, 19.26], [-5.205, 4.304, 19.254], [-1.79, 6.715, 19.265], [-8.195, 4.915, 19.265], [-4.772, 7.312, 19.295], [2.51, 4.307, 20.711], [-9.461, 6.733, 20.719], [-6.048, 9.148, 20.727], [-0.491, 4.92, 20.716], [-0.918, 1.882, 20.713], [-3.496, 5.511, 20.739], [-3.926, 2.498, 20.724], [-6.488, 6.12, 20.738], [-3.078, 8.535, 20.742]]}}, {"contact_face": "(100)", "contact_strains_percent": [1.4, -4.4], "area_angstrom2": 104.6, "formula": "Ga49Ru62Si124", "electron_barrier_eV": 0.51, "hole_barrier_eV": 0.61, "interface_energy_J_per_m2": -0.08, "rough_electron_barriers_at_the_semiconductors_upper_and_lower_faces_from_the_field_in_its_middle_eV": [0.69, 0.34], "depth_of_the_deepest_atom_whose_bonding_differs_from_the_bulks_angstrom": 7.7, "k_mesh": [4, 2, 1], "largest_force_eV_per_angstrom": 0.088, "relaxation_settled": true, "thickest_mixed_layer_angstrom": 2.0, "contact_atoms": 111, "contact_atoms_over_3.6_angstrom_from_the_semiconductors": 61, "structure_from_the_learned_potential": {"lattice_angstrom": [[-7.693, 5.44, 0.0], [-3.846, -10.879, 0.0], [1.422, -4.03, 36.666]], "species": ["Ru", "Ru", "Ru", "Ru", "Ru", "Ru", "Ru", "Ru", "Ru", "Ru", "Ru", "Ru", "Ga", "Ga", "Ga", "Ga", "Ga", "Ga", "Ga", "Ga", "Ga", "Ga", "Ga", "Ga", "Ru", "Ru", "Ru", "Ru", "Ru", "Ru", "Ru", "Ru", "Ru", "Ru", "Ru", "Ru", "Si", "Si", "Si", "Si", "Si", "Si", "Si", "Si", "Si", "Si", "Si", "Si", "Si", "Ru", "Si", "Si", "Si", "Si", "Si", "Si", "Si", "Si", "Si", "Si", "Si", "Si", "Si", "Si", "Si", "Si", "Si", "Si", "Si", "Si", "Si", "Si", "Si", "Si", "Si", "Si", "Si", "Si", "Si", "Si", "Si", "Si", "Si", "Si", "Si", "Si", "Si", "Si", "Si", "Si", "Si", "Si", "Si", "Si", "Si", "Si", "Si", "Si", "Si", "Si", "Si", "Si", "Si", "Si", "Si", "Si", "Si", "Si", "Si", "Si", "Si", "Si", "Si", "Si", "Si", "Si", "Si", "Si", "Si", "Si", "Si", "Si", "Si", "Si", "Si", "Si", "Si", "Si", "Si", "Si", "Si", "Si", "Si", "Si", "Si", "Si", "Si", "Si", "Si", "Si", "Si", "Si", "Si", "Si", "Si", "Si", "Si", "Si", "Ru", "Si", "Si", "Si", "Si", "Ga", "Si", "Si", "Si", "Si", "Si", "Si", "Si", "Si", "Si", "Ru", "Ru", "Ru", "Ru", "Ru", "Ru", "Ru", "Ru", "Ru", "Ru", "Ru", "Ru", "Ga", "Ga", "Ga", "Ga", "Ga", "Ga", "Ga", "Ga", "Ga", "Ga", "Ga", "Ga", "Ru", "Ru", "Ru", "Ru", "Ru", "Ru", "Ru", "Ru", "Ru", "Ru", "Ru", "Ru", "Ga", "Ga", "Ga", "Ga", "Ga", "Ga", "Ga", "Ga", "Ga", "Ga", "Ga", "Ga", "Ru", "Ru", "Ru", "Ru", "Ru", "Ru", "Ru", "Ru", "Ru", "Ru", "Ru", "Ru", "Ga", "Ga", "Ga", "Ga", "Ga", "Ga", "Ga", "Ga", "Ga", "Ga", "Ga", "Ga"], "cartesian_positions_angstrom": [[-7.789, -6.89, -14.536], [-8.736, -0.535, -14.53], [-4.91, -7.767, -14.54], [-2.979, -2.341, -14.513], [-5.86, -1.451, -14.511], [-7.766, 2.185, -14.498], [-2.029, 0.375, -14.512], [-10.672, -5.977, -14.514], [-4.898, 1.276, -14.496], [-3.949, -5.043, -14.51], [-9.698, -3.256, -14.517], [-6.82, -4.17, -14.51], [-1.993, -4.13, -13.066], [-2.993, -6.837, -13.094], [-3.958, -9.594, -13.091], [-2.976, 2.193, -13.034], [-3.964, -0.545, -13.031], [-6.787, 0.376, -13.027], [-1.056, -1.462, -13.04], [-5.855, 3.074, -13.03], [-4.912, -3.262, -13.01], [-7.759, -2.36, -13.038], [-5.879, -5.964, -13.015], [-8.73, -5.097, -13.043], [-7.842, -6.996, -11.408], [-8.729, -0.464, -11.467], [-9.73, -3.216, -11.504], [-4.882, -7.701, -11.42], [-2.047, 0.354, -11.408], [-5.887, -1.494, -11.347], [-2.97, -2.317, -11.325], [-7.742, 2.174, -11.283], [-10.632, -5.979, -11.379], [-3.833, -4.974, -11.297], [-4.894, 1.166, -11.201], [-6.892, -4.246, -11.287], [-4.052, -9.583, -10.369], [-7.866, -2.354, -10.23], [-5.847, 3.01, -10.096], [-6.73, -8.696, -10.115], [-2.801, -6.854, -10.212], [-0.976, -1.381, -10.143], [-4.999, -3.277, -10.072], [-1.944, -4.009, -10.004], [-3.897, -0.587, -10.012], [-6.894, 0.244, -10.029], [-5.015, -6.028, -9.668], [-9.158, -4.794, -9.916], [-7.238, -5.896, -9.456], [-9.578, -2.715, -8.423], [-7.408, -1.224, -7.998], [-3.758, -9.627, -8.13], [-5.936, -8.386, -7.736], [-1.961, -2.884, -7.764], [-5.838, 2.958, -7.717], [-5.551, -2.704, -7.791], [-3.94, -6.966, -7.786], [-7.857, 4.137, -7.74], [-3.722, -1.306, -7.73], [-7.683, -6.796, -7.402], [-9.426, -1.622, -6.414], [-5.695, -4.027, -5.825], [-5.779, 1.412, -5.872], [-1.921, -4.095, -5.771], [-5.85, -9.554, -5.708], [-9.604, -4.06, -5.895], [-3.885, -0.015, -5.781], [-7.634, -5.326, -5.666], [-0.072, 0.019, -5.775], [-3.816, -5.528, -5.826], [-7.677, -0.022, -5.811], [-3.846, -1.36, -3.846], [-7.693, -6.8, -3.846], [-7.693, 4.08, -3.846], [-3.846, -6.8, -3.846], [-7.693, -1.36, -3.846], [-5.77, -8.159, -3.846], [-5.77, -2.72, -3.846], [-9.616, -2.72, -3.846], [-1.923, -2.72, -3.846], [-5.77, 2.72, -3.846], [-5.77, -9.519, -1.923], [-5.77, -4.08, -1.923], [-9.616, -4.08, -1.923], [-1.923, -4.08, -1.923], [-5.77, 1.36, -1.923], [-3.846, -5.44, -1.923], [-3.846, 0.0, -1.923], [-7.693, 0.0, -1.923], [0.0, 0.0, -1.923], [-7.693, -5.44, -1.923], [-3.846, -6.8, 0.0], [-3.846, -1.36, 0.0], [-7.693, -1.36, 0.0], [-7.693, 4.08, 0.0], [-7.693, -6.8, 0.0], [-1.923, -2.72, 0.0], [-5.77, -8.159, 0.0], [-5.77, 2.72, 0.0], [-9.616, -2.72, 0.0], [-5.77, -2.72, 0.0], [-1.923, -4.08, 1.923], [-5.77, -9.519, 1.923], [-5.77, 1.36, 1.923], [-9.616, -4.08, 1.923], [-5.77, -4.08, 1.923], [0.0, 0.0, 1.923], [-3.846, -5.44, 1.923], [-7.693, -5.44, 1.923], [-7.693, 0.0, 1.923], [-3.846, 0.0, 1.923], [-7.693, 4.08, 3.846], [-3.846, -6.8, 3.846], [-7.693, -6.8, 3.846], [-7.693, -1.36, 3.846], [-3.846, -1.36, 3.846], [-9.616, -2.72, 3.846], [-1.923, -2.72, 3.846], [-5.77, -2.72, 3.846], [-5.77, 2.72, 3.846], [-5.77, -8.159, 3.846], [-9.615, -4.123, 5.789], [-1.919, -4.081, 5.782], [-5.735, -4.099, 5.738], [-5.806, 1.416, 5.795], [-5.79, -9.524, 5.796], [-7.69, -0.009, 5.784], [-0.035, -0.018, 5.822], [-3.879, 0.043, 5.745], [-7.668, -5.423, 5.73], [-3.824, -5.467, 5.745], [-3.835, -6.99, 7.526], [-5.842, 2.912, 7.645], [-7.687, -6.762, 7.636], [-7.638, -1.425, 7.684], [-5.699, -2.747, 7.649], [-3.861, -1.318, 7.644], [-1.95, -2.682, 7.712], [-5.827, -8.19, 7.762], [-9.566, -2.81, 7.753], [-7.811, 4.236, 7.89], [-3.717, -5.754, 9.42], [-1.942, -4.273, 9.438], [-7.573, 0.109, 9.442], [-5.492, -4.196, 9.468], [-5.788, 1.593, 9.524], [-7.436, -5.481, 9.564], [-3.977, -0.041, 9.623], [-1.579, -0.532, 9.762], [-9.134, -3.716, 9.936], [-5.949, -9.099, 10.001], [-3.463, -7.026, 11.442], [-4.357, -10.261, 11.465], [-9.173, -5.67, 11.486], [-1.524, -1.899, 11.669], [-6.516, -6.25, 11.675], [-6.294, 2.578, 11.69], [-2.447, -4.456, 11.738], [-8.124, -2.669, 11.715], [-5.408, -3.62, 11.728], [-4.478, -0.965, 11.718], [-7.354, -0.084, 11.748], [-3.696, 1.779, 11.735], [-5.38, -8.209, 12.362], [-10.232, -3.623, 12.386], [-2.478, -0.029, 12.846], [-4.47, -5.463, 12.925], [-9.285, -0.934, 12.918], [-3.474, -2.735, 12.953], [-8.238, 1.78, 12.969], [-7.283, 4.456, 12.923], [-6.335, -1.836, 12.978], [-8.25, -7.326, 13.019], [-5.411, 0.824, 13.044], [-7.322, -4.519, 13.056], [-4.421, -9.97, 14.433], [-3.491, -7.319, 14.46], [-9.262, -5.442, 14.527], [-6.338, -6.384, 14.563], [-3.453, 1.767, 14.574], [-1.539, -1.835, 14.588], [-8.306, -2.734, 14.601], [-2.521, -4.57, 14.616], [-5.397, -3.668, 14.637], [-4.408, -0.944, 14.649], [-7.344, -0.032, 14.658], [-6.348, 2.682, 14.648], [-5.37, -8.202, 15.973], [-10.239, -3.65, 15.975], [-2.486, -0.015, 16.027], [-7.318, 4.533, 16.029], [-4.439, -5.499, 16.059], [-9.267, -0.949, 16.071], [-3.467, -2.757, 16.088], [-6.359, -1.846, 16.092], [-8.254, -7.28, 16.062], [-8.288, 1.793, 16.091], [-7.353, -4.561, 16.09], [-5.393, 0.872, 16.11], [-4.424, -0.94, 17.605], [-1.549, -1.832, 17.591], [-6.358, 2.706, 17.585], [-5.399, -3.67, 17.596], [-2.517, -4.57, 17.608], [-7.33, -0.034, 17.607], [-6.354, -6.382, 17.58], [-3.477, -7.291, 17.585], [-8.292, -2.751, 17.596], [-3.466, 1.786, 17.581], [-4.436, -9.999, 17.573], [-9.253, -5.47, 17.573], [-3.477, -2.752, 19.122], [-8.282, 1.786, 19.111], [-5.402, 0.88, 19.114], [-4.441, -5.473, 19.104], [-9.244, -0.938, 19.114], [-6.359, -1.846, 19.123], [-5.399, -8.191, 19.084], [-10.21, -3.658, 19.083], [-7.328, -4.565, 19.107], [-2.513, -0.027, 19.084], [-7.319, 4.508, 19.086], [-8.281, -7.282, 19.102], [-4.434, -0.935, 20.619], [-1.55, -1.843, 20.611], [-6.362, 2.695, 20.62], [-5.395, -3.664, 20.625], [-2.518, -4.566, 20.622], [-7.324, -0.03, 20.628], [-6.361, -6.384, 20.614], [-3.479, -7.282, 20.61], [-8.283, -2.753, 20.624], [-3.476, 1.781, 20.616], [-4.442, -10.0, 20.607], [-9.246, -5.468, 20.618]]}, "structure_relaxed_in_r2scan": {"lattice_angstrom": [[-7.693, 5.44, 0.0], [-3.846, -10.879, 0.0], [1.419, -4.018, 36.662]], "species": ["Ru", "Ru", "Ru", "Ru", "Ru", "Ru", "Ru", "Ru", "Ru", "Ru", "Ru", "Ru", "Ga", "Ga", "Ga", "Ga", "Ga", "Ga", "Ga", "Ga", "Ga", "Ga", "Ga", "Ga", "Ru", "Ru", "Ru", "Ru", "Ru", "Ru", "Ru", "Ru", "Ru", "Ru", "Ru", "Ru", "Si", "Si", "Si", "Si", "Si", "Si", "Si", "Si", "Si", "Si", "Si", "Si", "Si", "Ru", "Si", "Si", "Si", "Si", "Si", "Si", "Si", "Si", "Si", "Si", "Si", "Si", "Si", "Si", "Si", "Si", "Si", "Si", "Si", "Si", "Si", "Si", "Si", "Si", "Si", "Si", "Si", "Si", "Si", "Si", "Si", "Si", "Si", "Si", "Si", "Si", "Si", "Si", "Si", "Si", "Si", "Si", "Si", "Si", "Si", "Si", "Si", "Si", "Si", "Si", "Si", "Si", "Si", "Si", "Si", "Si", "Si", "Si", "Si", "Si", "Si", "Si", "Si", "Si", "Si", "Si", "Si", "Si", "Si", "Si", "Si", "Si", "Si", "Si", "Si", "Si", "Si", "Si", "Si", "Si", "Si", "Si", "Si", "Si", "Si", "Si", "Si", "Si", "Si", "Si", "Si", "Si", "Si", "Si", "Si", "Si", "Si", "Si", "Ru", "Si", "Si", "Si", "Si", "Ga", "Si", "Si", "Si", "Si", "Si", "Si", "Si", "Si", "Si", "Ru", "Ru", "Ru", "Ru", "Ru", "Ru", "Ru", "Ru", "Ru", "Ru", "Ru", "Ru", "Ga", "Ga", "Ga", "Ga", "Ga", "Ga", "Ga", "Ga", "Ga", "Ga", "Ga", "Ga", "Ru", "Ru", "Ru", "Ru", "Ru", "Ru", "Ru", "Ru", "Ru", "Ru", "Ru", "Ru", "Ga", "Ga", "Ga", "Ga", "Ga", "Ga", "Ga", "Ga", "Ga", "Ga", "Ga", "Ga", "Ru", "Ru", "Ru", "Ru", "Ru", "Ru", "Ru", "Ru", "Ru", "Ru", "Ru", "Ru", "Ga", "Ga", "Ga", "Ga", "Ga", "Ga", "Ga", "Ga", "Ga", "Ga", "Ga", "Ga"], "cartesian_positions_angstrom": [[-7.777, -6.877, -14.502], [-8.727, -0.528, -14.507], [-4.908, -7.768, -14.5], [-2.973, -2.335, -14.498], [-5.841, -1.439, -14.488], [-7.76, 2.185, -14.484], [-2.018, 0.372, -14.486], [-10.666, -5.976, -14.474], [-4.88, 1.283, -14.472], [-3.945, -5.043, -14.48], [-9.697, -3.251, -14.469], [-6.817, -4.17, -14.469], [-1.995, -4.11, -13.038], [-2.988, -6.83, -13.056], [-3.95, -9.598, -13.044], [-2.97, 2.187, -13.007], [-3.944, -0.542, -12.993], [-6.772, 0.388, -12.996], [-1.045, -1.463, -12.998], [-5.852, 3.065, -12.993], [-4.904, -3.254, -12.982], [-7.748, -2.343, -13.016], [-5.87, -5.956, -12.963], [-8.728, -5.086, -12.999], [-7.813, -7.005, -11.41], [-8.727, -0.427, -11.434], [-9.728, -3.178, -11.445], [-4.871, -7.714, -11.392], [-2.03, 0.362, -11.382], [-5.868, -1.486, -11.337], [-2.944, -2.308, -11.279], [-7.728, 2.187, -11.251], [-10.578, -5.964, -11.323], [-3.848, -4.969, -11.288], [-4.879, 1.157, -11.175], [-6.904, -4.222, -11.292], [-4.022, -9.592, -10.306], [-7.837, -2.314, -10.225], [-5.807, 3.005, -10.065], [-6.727, -8.701, -10.089], [-2.791, -6.814, -10.178], [-0.943, -1.354, -10.109], [-5.002, -3.277, -10.052], [-1.949, -4.028, -9.978], [-3.872, -0.58, -9.966], [-6.871, 0.257, -9.996], [-4.987, -6.036, -9.641], [-9.108, -4.732, -9.874], [-7.207, -5.884, -9.463], [-9.572, -2.698, -8.369], [-7.383, -1.18, -8.012], [-3.82, -9.502, -8.022], [-6.02, -8.366, -7.741], [-2.006, -3.009, -7.744], [-5.873, 2.978, -7.704], [-5.551, -2.686, -7.778], [-3.962, -6.935, -7.744], [-7.959, 4.031, -7.734], [-3.692, -1.331, -7.712], [-7.734, -6.737, -7.391], [-9.406, -1.6, -6.365], [-5.71, -4.013, -5.818], [-5.751, 1.414, -5.883], [-1.939, -4.151, -5.734], [-5.859, -9.547, -5.714], [-9.618, -4.068, -5.919], [-3.873, -0.025, -5.777], [-7.653, -5.293, -5.645], [-0.092, 0.007, -5.818], [-3.861, -5.517, -5.794], [-7.651, -0.01, -5.791], [-3.846, -1.36, -3.846], [-7.693, -6.8, -3.846], [-7.693, 4.08, -3.846], [-3.846, -6.8, -3.846], [-7.693, -1.36, -3.846], [-5.77, -8.159, -3.846], [-5.77, -2.72, -3.846], [-9.616, -2.72, -3.846], [-1.923, -2.72, -3.846], [-5.77, 2.72, -3.846], [-5.77, -9.519, -1.923], [-5.77, -4.08, -1.923], [-9.616, -4.08, -1.923], [-1.923, -4.08, -1.923], [-5.77, 1.36, -1.923], [-3.846, -5.44, -1.923], [-3.846, 0.0, -1.923], [-7.693, 0.0, -1.923], [0.0, 0.0, -1.923], [-7.693, -5.44, -1.923], [-3.846, -6.8, 0.0], [-3.846, -1.36, 0.0], [-7.693, -1.36, 0.0], [-7.693, 4.08, 0.0], [-7.693, -6.8, 0.0], [-1.923, -2.72, 0.0], [-5.77, -8.159, 0.0], [-5.77, 2.72, 0.0], [-9.616, -2.72, 0.0], [-5.77, -2.72, 0.0], [-1.923, -4.08, 1.923], [-5.77, -9.519, 1.923], [-5.77, 1.36, 1.923], [-9.616, -4.08, 1.923], [-5.77, -4.08, 1.923], [0.0, 0.0, 1.923], [-3.846, -5.44, 1.923], [-7.693, -5.44, 1.923], [-7.693, 0.0, 1.923], [-3.846, 0.0, 1.923], [-7.693, 4.08, 3.846], [-3.846, -6.8, 3.846], [-7.693, -6.8, 3.846], [-7.693, -1.36, 3.846], [-3.846, -1.36, 3.846], [-9.616, -2.72, 3.846], [-1.923, -2.72, 3.846], [-5.77, -2.72, 3.846], [-5.77, 2.72, 3.846], [-5.77, -8.159, 3.846], [-9.614, -4.139, 5.78], [-1.912, -4.092, 5.787], [-5.738, -4.106, 5.73], [-5.801, 1.413, 5.792], [-5.801, -9.549, 5.78], [-7.683, -0.016, 5.789], [-0.043, -0.032, 5.817], [-3.883, 0.026, 5.746], [-7.663, -5.429, 5.725], [-3.825, -5.474, 5.746], [-3.857, -7.03, 7.51], [-5.84, 2.925, 7.63], [-7.68, -6.763, 7.631], [-7.644, -1.433, 7.694], [-5.706, -2.752, 7.631], [-3.85, -1.35, 7.636], [-1.939, -2.704, 7.721], [-5.846, -8.23, 7.741], [-9.569, -2.827, 7.742], [-7.807, 4.243, 7.879], [-3.747, -5.805, 9.394], [-1.976, -4.33, 9.416], [-7.567, 0.12, 9.433], [-5.48, -4.17, 9.465], [-5.765, 1.606, 9.493], [-7.383, -5.503, 9.569], [-4.006, -0.076, 9.601], [-1.561, -0.439, 9.758], [-9.077, -3.683, 9.948], [-6.008, -9.034, 10.051], [-3.459, -7.003, 11.438], [-4.381, -10.179, 11.51], [-9.155, -5.637, 11.523], [-1.539, -1.818, 11.686], [-6.516, -6.246, 11.689], [-6.273, 2.623, 11.636], [-2.427, -4.4, 11.72], [-8.103, -2.632, 11.726], [-5.391, -3.581, 11.716], [-4.476, -0.934, 11.7], [-7.341, -0.059, 11.741], [-3.661, 1.84, 11.777], [-5.344, -8.149, 12.508], [-10.216, -3.584, 12.426], [-2.464, 0.022, 12.909], [-4.443, -5.409, 12.908], [-9.284, -0.893, 12.921], [-3.469, -2.678, 12.95], [-8.207, 1.832, 12.943], [-7.271, 4.495, 12.908], [-6.326, -1.803, 12.991], [-8.256, -7.284, 13.072], [-5.401, 0.868, 13.026], [-7.299, -4.494, 13.073], [-4.411, -9.947, 14.454], [-3.487, -7.307, 14.448], [-9.266, -5.401, 14.538], [-6.316, -6.368, 14.564], [-3.455, 1.794, 14.604], [-1.537, -1.809, 14.583], [-8.304, -2.708, 14.597], [-2.515, -4.536, 14.589], [-5.388, -3.642, 14.634], [-4.404, -0.905, 14.644], [-7.346, -0.008, 14.636], [-6.35, 2.71, 14.636], [-5.358, -8.176, 15.993], [-10.225, -3.623, 16.005], [-2.485, 0.005, 16.049], [-7.314, 4.553, 16.032], [-4.423, -5.48, 16.051], [-9.272, -0.924, 16.06], [-3.467, -2.738, 16.079], [-6.358, -1.826, 16.095], [-8.257, -7.249, 16.084], [-8.291, 1.812, 16.083], [-7.343, -4.542, 16.105], [-5.408, 0.893, 16.117], [-4.417, -0.918, 17.612], [-1.543, -1.814, 17.602], [-6.36, 2.726, 17.602], [-5.386, -3.653, 17.603], [-2.515, -4.546, 17.614], [-7.335, -0.014, 17.615], [-6.343, -6.363, 17.594], [-3.474, -7.269, 17.598], [-8.288, -2.728, 17.608], [-3.465, 1.808, 17.595], [-4.434, -9.98, 17.586], [-9.255, -5.446, 17.593], [-3.468, -2.73, 19.126], [-8.276, 1.806, 19.121], [-5.392, 0.898, 19.128], [-4.436, -5.458, 19.12], [-9.242, -0.923, 19.123], [-6.349, -1.828, 19.126], [-5.398, -8.171, 19.104], [-10.214, -3.64, 19.106], [-7.324, -4.55, 19.123], [-2.505, -0.005, 19.102], [-7.316, 4.528, 19.109], [-8.28, -7.262, 19.127], [-4.422, -0.917, 20.638], [-1.548, -1.825, 20.631], [-6.36, 2.712, 20.641], [-5.385, -3.645, 20.635], [-2.511, -4.543, 20.629], [-7.318, -0.014, 20.638], [-6.354, -6.368, 20.639], [-3.48, -7.267, 20.631], [-8.284, -2.735, 20.634], [-3.473, 1.801, 20.638], [-4.441, -9.979, 20.63], [-9.244, -5.45, 20.641]]}}], "notes_on_the_results": {"notes": ["in 2 of its 3 cells the two crystals have mixed, so the interface isn't abrupt: the barrier there is that of the mixed layer found, and not of the contact's own crystal and face, and the interface energy includes the heat of that reaction, as far as this thin cell and short search let it go", "the search could add or remove atoms at the chemical potentials given, as if from a reservoir, and the interface energy includes what that gained; had the two crystals been their only source, with pure elements left over, the same cells would give 0.10 J/m², or less if those elements reacted in turn"]}, "run_times": ["structure search with the learned potential PET-MAD, 6 runs (89 to 235 atoms): 462 to 1,611 s each on 16 vCPUs (AMD EPYC, Intel Xeon).", "r²SCAN relaxation in our DFT code, 3 runs (189 to 235 atoms): 243 to 337 s each on 16 vCPUs (AMD EPYC).", "r²SCAN single point in our DFT code (189 atoms): 2,670 s on 16 vCPUs (AMD EPYC).", "r²SCAN single point in our DFT code (197 atoms): 276 s on 16 vCPUs (Intel Xeon).", "r²SCAN single point in our DFT code (235 atoms): 172 s on 60 vCPUs (Intel Xeon)."]}